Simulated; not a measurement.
{"formula": "Ba2CdPuO6", "space_group": "P2_1/c", "property": "relaxed structure and formation energy", "method": {"name": "r²SCAN", "program": "dft", "known_error": "On compounds of Pa to Cm in our tests, with or without rVV10, it missed over 50 measured formation enthalpies by 0.07 to 0.08 eV per atom and 147 volumes by 2.2% on average."}, "notes": ["A learned potential took the relaxation's first steps, and DFT finished it. No distortion of lower symmetry was looked for, except any that an order of spins or orbitals brings, so the crystal may be unstable against one.", "The values with spin–orbit coupling rest on a further run, with no atom moved and the spins started along c. All the others leave it out. With Pa to Cm we haven't tested the coupling's effect on the formation energy against measurement, and it can differ much between functionals and between programs.", "The hull is built from a list of measured and predicted phases of these elements, in the same method. Most of those were relaxed by a learned potential and then loosely by DFT, which in a few left the potential's cell as it was.", "In our tests the cohesive energies of Th to Cm missed by up to 1 eV per atom.", "The density takes Pu's mass number as 244.", "A label such as O1 counts that element's sites, in the structure's order.", "The formation energy is relative to bcc Ba, hcp Cd, distorted δ-Pu (not its usual form, antiferromagnetic in r²SCAN, unlike the real metal) and O₂ molecules.", "A partly filled 5f shell has several states in r²SCAN, and a calculation can end in one that is up to 0.1 eV per atom above the lowest, with another gap and another ranking of the magnetic orders.", "The moments on plutonium are the spins alone, without the orbital moment, which opposes the spin and is usually as large or larger. The real moments on plutonium, and their order, may be quite different, or they may vanish.", "Plutonium has no stable isotope, so this crystal is radioactive.", "Its gap is called direct or indirect in the zone of the magnetic cell, which is twice as large as the crystal's primitive cell and folds its bands. r²SCAN puts the filled 5f levels of plutonium too high and the empty ones too low, so the real gap may be much wider than r²SCAN's, as it was by 1.5 to 2 eV in our tests of three dioxides.", "r²SCAN can choose the wrong magnetic order, or give one to a crystal that really has none."], "caution": "Some of these results are doubtful; see the notes after them.", "structure": {"cell": {"a": 6.116, "b": 6.041, "c": 10.481, "beta": 125.26}, "sites": [["Ba", "4e", 0.2521, 0.0118, 0.7497], ["Cd", "2a", 0, 0, 0], ["Pu", "2d", 0.5, 0, 0.5], ["O", "4e", 0.2019, 0.0065, 0.2635], ["O", "4e", 0.2781, 0.721, 0.0311], ["O", "4e", 0.3123, 0.2453, 0.0329]], "relaxed_in": "r²SCAN", "before_relaxation": {"source": "a calculated one from the Alexandria database", "space_group": "P2_1/c", "cell": {"a": 6.178, "b": 6.123, "c": 10.626, "beta": 125.37}, "sites": [["Ba", "4e", 0.2541, 0.015, 0.7495], ["Cd", "2a", 0, 0, 0], ["Pu", "2d", 0.5, 0, 0.5], ["O", "4e", 0.2008, 0.0087, 0.2653], ["O", "4e", 0.2809, 0.7185, 0.0338], ["O", "4e", 0.3198, 0.2441, 0.0356]]}}, "values": {"formation_energy_eV_per_atom": -2.703, "energy_above_hull_meV_per_atom": 0, "cohesive_energy_eV_per_atom": 5.25, "band_gap_eV": 0.89, "gap_is_direct": false, "least_direct_gap_eV": 0.93, "density_g_per_cm3": 7.64, "volume_Å3_per_atom": 15.81, "magnetic_order": "antiferromagnetic", "kind_of_order_is_decided_in_this_method": true, "net_moment_μB_per_formula_unit": 0.0, "formation_energy_with_spin_orbit_eV_per_atom": -2.758, "band_gap_with_spin_orbit_eV": 1.25, "dimensions_of_bonding": 3, "is_polar": false, "nearest_neighbours_Å": {"Pu–O": 2.06, "Cd–O": 2.28, "Ba–O": 2.7}, "neighbours": {"Ba": "12 O at 2.70 to 3.42 Å [distorted BaO₁₂ cuboctahedron]", "Cd": "6 O at 2.28 Å [CdO₆ octahedron]", "Pu": "6 O at 2.06 Å [PuO₆ octahedron]", "O1": "1 Pu at 2.06 Å, 1 Cd at 2.28 Å and 3 Ba (1 at 2.70, 1 at 2.94 and 1 at 3.16 Å)", "O2": "1 Pu at 2.06 Å, 1 Cd at 2.28 Å and 4 Ba at 2.77 to 3.36 Å", "O3": "1 Pu at 2.06 Å, 1 Cd at 2.28 Å and 4 Ba at 2.77 to 3.39 Å"}, "shortest_distances_of_other_pairs_Å": {"Ba–Cd": 3.64, "Ba–Pu": 3.65}, "lowest_mixture_of_other_formulas": [{"formula": "Ba2PuO5", "space_group": "C2/c", "share_of_atoms": 0.8, "formation_energy_eV_per_atom": -3.04, "structure_is_from": "Alexandria"}, {"formula": "CdO", "space_group": "Fm-3m", "share_of_atoms": 0.2, "formation_energy_eV_per_atom": -1.257, "structure_is_from": "the Materials Project"}], "energy_above_that_mixture_meV_per_atom": -19}, "notes_on_the_results": {"notes": ["Through its 12 O, Ba shares faces with 6 Ba, 4 Cd and 4 Pu, and corners with 12 Ba. Through its 6 O, Cd shares faces with 8 Ba, and corners with 6 Pu. Through its 6 O, Pu shares faces with 8 Ba, and corners with 6 Cd.", "Another structure of this formula, one built by analogy with a form of Ba₂CdUO₆, in space group Fm-3m, lies 41 meV per atom above the crystal.", "The relaxed crystal is itself among the listed phases, one from Alexandria.", "Its band edges weren't searched for again with spin–orbit coupling, so its gap with that may be too wide.", "Spin–orbit coupling takes its largest spin moment from 2.05 to 0.05 μB."]}, "run_times": {"relaxation_and_ground_state": ["The learned potential PET-OMat, first guess at the structure, which DFT may not use (20 atoms): 10 s on 4 vCPUs (AMD EPYC).", "r²SCAN single point, 4 runs (20 atoms): from 19 s (36 k-points, light settings) to 87 s (36 k-points, spin-polarised) on 4 vCPUs (Intel Xeon), summing to 4.1 min.", "r²SCAN single point, 16 runs (spin-polarised): from 25 s (20 atoms, 36 k-points, light settings) to 3.2 min (40 atoms, 16 k-points, light settings) on 16 vCPUs (Intel Xeon), summing to 22 min.", "r²SCAN relaxation, 4 runs (spin-polarised): from 2.0 min (20 atoms, 108 k-points, 2 steps) to 4.2 min (40 atoms, 54 k-points, 2 steps) on 16 vCPUs (Intel Xeon), summing to 12 min.", "r²SCAN single point with band energies, 4 runs (40 atoms, spin-polarised): from 4.4 min (54 k-points, bands at 30 k-points) to 13 min (54 k-points, bands at 146 k-points) on 16 vCPUs (Intel Xeon), summing to 31 min.", "r²SCAN+SOC single point with band energies, 2 runs (40 atoms, 16 k-points, bands at 14 k-points): 25 to 67 min each on 16 vCPUs (Intel Xeon).", "Together these used 42 vCPU-hours."]}}